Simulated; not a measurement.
{"material": "Er₃Si₅ on BeTe(110)", "family": "semiconductors under one contact", "design": {"semiconductor": "BeTe", "face": "(110)", "contact": "Er3Si5"}, "name": "Er₃Si₅ on BeTe(110)", "semiconductor": "BeTe", "semiconductor_face": "(110)", "contact": "Er3Si5", "contact_structure": "AlB₂ type with ordered vacancies", "contact_space_group": "P-62m", "spin": "none, so any magnetic order is left out", "terminating_element": null, "segregated_element": null, "method": "Periodic cells of alternating semiconductor and contact, each with two interfaces and its own orientation of the contact, which takes the strain. The learned potential PET-MAD chose each cell's endings and arrangement. Our DFT code then relaxed all but the semiconductor's middle in r²SCAN (PAW, 480 eV). A barrier joins r²SCAN's Fermi level to the bulk's HSE06 band edges through the electrostatic potential in that middle, with spin–orbit coupling in the valence edge. It and the interface energy are means of the cell's two interfaces. The interface energy is against the bulk semiconductor and the strained contact, whose strain energy is the learned potential's, at the chemical potentials given, which are in the middle of any range that is left free, and against the pure element for any added atoms. That with no reservoir has each cell at the potentials that favour it least, of those that the two crystals allow. A relaxation has settled once its forces are under 0.12 eV/Å and the next step promises under 0.03 eV, or once they are under 0.35 eV/Å and two steps have gained under 0.03 eV.", "check_against_measurements": {"summary": "The calculated electron barriers were compared with 84 published values, for cleanly laid metals and a few silicides on 16 semiconductors, and their difference between two semiconductors under one contact was 0.42 eV off (root mean square), or 0.38 eV without two partly finished cases. Diamond, SiC, GaN and ZnO were then set aside, as their barriers had been 0.6 to 1.2 eV off in separate checks of changing the contact, and on the other eleven it was 0.30 eV off, against 0.58 eV for predicting none, with barriers that were 0.16 eV too low on average, and nearly 0.4 eV on ZnS, ZnTe and CdTe. The difference between two contacts on one III–V crystal was worse than predicting none, and so was that between two nitrides or other such compounds on Si or Ge. On Ge, counting a later comparison, six of the seven contacts that were calculated under 0.35 eV measure 0.49 to 0.60. The ordered alloys, InAs, GaSb, AlSb, AlP, BP, BAs, BeTe, CdSe, the polar faces of CdS, compound contacts on any of these but Si and Ge, hole barriers, interface energies and the effect of changing the face are unchecked.", "properties": {"electron barrier": {"bar": "missed, with an error in a change of 0.42 eV, against a bar of 0.40 and 1.50 for predicting no change, once two partly finished cases are counted", "least_change_taken_as_resolved": "0.45 eV"}}, "failed": {"a barrier's change between two contacts on one III–V crystal": "an error in a change of 0.22 eV, against a bar of 0.40 and 0.17 for predicting no change", "a barrier's change between two nitrides or other such compounds on Si or Ge": "an error in a change of 0.36 eV, against a bar of 0.40 and 0.26 for predicting no change"}}, "known_limit": "Where our DFT code holds a lanthanide's 4f shell in the core, it uses pslibrary's PAW files with an added f projector. That projector was set by agreement with VASP, so a repeat in VASP isn't wholly independent.", "notes": ["the 4f electrons of Er are held in the core, as for a trivalent atom", "every interface is clean and at 0 K; the search lets the outer 3 to 4 Å of each crystal mix, which for a reactive metal can take up most or all of the contact, as that may be only 11 Å thick", "the search is short and can miss the lowest arrangement, and the barriers have no image lowering or band bending", "the k-mesh is shifted to leave out the zone's centre, so states at a band's very edge aren't sampled; a negative barrier means that the Fermi level lies in the band, and its size is rough", "VASP supplied the band edges' small steps from the k-mesh to the true extrema, and the spin–orbit shift", "the learned potential was given Y in place of Er"], "caution": "Some of these results are doubtful; see the notes after them.", "electron_barrier_eV": 1.74, "hole_barrier_eV": 0.67, "hse06_band_gap_eV": 2.41, "interface_energy_J_per_m2": -0.02, "interface_energy_with_no_reservoir_J_per_m2": 0.62, "values_are": "means over the cells", "cells_without_a_result": 0, "barrier_standard_error_eV": 0.3, "barrier_standard_error_is": "from the difference between a cell's two interfaces", "chemical_potentials_against_the_elements_eV": {"Be": -0.47, "Te": -0.47, "Er": -0.93, "Si": -0.56}, "cells": [{"contact_face": "(11-20)", "contact_strains_percent": [0.2, -2.8], "area_angstrom2": 90.6, "formula": "Be50Er24Si32Te56", "electron_barrier_eV": 1.74, "hole_barrier_eV": 0.67, "interface_energy_J_per_m2": -0.02, "rough_electron_barriers_at_the_semiconductors_upper_and_lower_faces_from_the_field_in_its_middle_eV": [1.43, 2.04], "k_mesh": [4, 2, 1], "largest_force_eV_per_angstrom": 0.08, "relaxation_settled": true, "thickest_mixed_layer_angstrom": 0.0, "contact_atoms": 56, "contact_atoms_over_3.6_angstrom_from_the_semiconductors": 37, "structure_from_the_learned_potential": {"lattice_angstrom": [[8.005, 0.0, 0.0], [0.0, 11.32, 0.0], [2.016, -4.249, 39.956]], "species": ["Si", "Si", "Si", "Si", "Si", "Si", "Si", "Si", "Si", "Si", "Er", "Er", "Er", "Er", "Er", "Er", "Te", "Te", "Te", "Te", "Be", "Te", "Te", "Te", "Be", "Be", "Te", "Be", "Be", "Be", "Be", "Be", "Be", "Te", "Te", "Te", "Te", "Te", "Te", "Te", "Te", "Be", "Be", "Be", "Be", "Te", "Te", "Te", "Te", "Be", "Be", "Be", "Be", "Te", "Te", "Te", "Te", "Be", "Be", "Be", "Be", "Te", "Te", "Te", "Te", "Be", "Be", "Be", "Be", "Te", "Te", "Te", "Te", "Be", "Be", "Be", "Be", "Te", "Te", "Te", "Te", "Be", "Be", "Be", "Be", "Te", "Te", "Te", "Te", "Be", "Be", "Be", "Be", "Te", "Te", "Te", "Te", "Be", "Be", "Be", "Be", "Be", "Be", "Te", "Te", "Be", "Be", "Te", "Te", "Te", "Te", "Be", "Be", "Be", "Be", "Te", "Te", "Te", "Te", "Te", "Te", "Be", "Er", "Er", "Er", "Er", "Er", "Er", "Si", "Si", "Si", "Si", "Si", "Si", "Si", "Si", "Si", "Si", "Er", "Er", "Er", "Er", "Er", "Er", "Si", "Si", "Si", "Si", "Si", "Si", "Si", "Si", "Si", "Si", "Er", "Er", "Er", "Er", "Er", "Er", "Si", "Si"], "cartesian_positions_angstrom": [[8.011, 8.173, -16.394], [3.995, 8.172, -16.399], [8.011, 0.648, -16.338], [3.994, 0.644, -16.341], [8.005, 2.506, -14.926], [4.011, 2.507, -14.938], [0.016, 6.4, -14.871], [3.996, 6.401, -14.877], [4.003, 10.03, -15.063], [0.02, 10.034, -15.06], [6.006, 4.464, -14.106], [2.006, 4.422, -14.069], [6.006, 0.556, -14.003], [2.007, 0.589, -13.93], [6.012, 8.308, -13.699], [2.009, 8.312, -13.668], [8.009, 10.257, -12.068], [4.016, 10.257, -12.067], [4.003, 4.181, -11.801], [0.008, 4.182, -11.8], [6.007, 3.056, -11.394], [2.006, 7.172, -10.243], [6.008, 7.201, -10.213], [2.004, 1.431, -10.042], [7.995, 5.816, -9.958], [4.018, 5.816, -9.958], [6.008, 1.315, -9.846], [3.915, 11.324, -9.849], [0.092, 11.322, -9.848], [2.003, 8.436, -8.084], [6.005, 8.453, -8.078], [2.003, 2.835, -8.041], [6.006, 2.906, -7.943], [0.012, 4.296, -8.001], [3.996, 4.296, -8.001], [3.997, 9.848, -7.963], [0.01, 9.847, -7.962], [6.004, 7.075, -6.004], [6.004, 1.415, -6.004], [2.001, 7.075, -6.004], [2.001, 1.415, -6.004], [0.0, 0.0, -6.004], [0.0, 5.66, -6.004], [4.002, 0.0, -6.004], [4.002, 5.66, -6.004], [0.0, 9.905, -4.002], [0.0, 4.245, -4.002], [4.002, 9.905, -4.002], [4.002, 4.245, -4.002], [2.001, 2.83, -4.002], [2.001, 8.49, -4.002], [6.004, 2.83, -4.002], [6.004, 8.49, -4.002], [2.001, 1.415, -2.001], [2.001, 7.075, -2.001], [6.004, 1.415, -2.001], [6.004, 7.075, -2.001], [4.002, 5.66, -2.001], [4.002, 0.0, -2.001], [0.0, 5.66, -2.001], [0.0, 0.0, -2.001], [4.002, 4.245, 0.0], [4.002, 9.905, 0.0], [0.0, 4.245, 0.0], [0.0, 9.905, 0.0], [6.004, 8.49, 0.0], [6.004, 2.83, 0.0], [2.001, 8.49, 0.0], [2.001, 2.83, 0.0], [6.004, 7.075, 2.001], [6.004, 1.415, 2.001], [2.001, 7.075, 2.001], [2.001, 1.415, 2.001], [0.0, 0.0, 2.001], [0.0, 5.66, 2.001], [4.002, 0.0, 2.001], [4.002, 5.66, 2.001], [0.0, 9.905, 4.002], [0.0, 4.245, 4.002], [4.002, 9.905, 4.002], [4.002, 4.245, 4.002], [2.001, 2.83, 4.002], [2.001, 8.49, 4.002], [6.004, 2.83, 4.002], [6.004, 8.49, 4.002], [2.001, 1.415, 6.004], [2.001, 7.075, 6.004], [6.004, 1.415, 6.004], [6.004, 7.075, 6.004], [4.002, 5.66, 6.004], [4.002, 0.0, 6.004], [0.0, 5.66, 6.004], [0.0, 0.0, 6.004], [4.002, 9.901, 8.012], [8.001, 9.901, 8.013], [8.0, 4.25, 8.023], [4.004, 4.251, 8.026], [1.998, 2.865, 7.947], [6.001, 2.852, 7.97], [1.998, 8.471, 8.018], [6.0, 8.464, 8.023], [4.005, 11.388, 9.966], [7.995, 11.39, 9.966], [1.999, 1.479, 9.923], [5.999, 1.493, 9.978], [-0.004, 5.614, 10.074], [3.992, 5.618, 10.075], [1.996, 6.984, 10.015], [5.999, 6.994, 10.033], [0.028, 9.884, 11.871], [3.986, 9.885, 11.874], [2.007, 8.504, 11.869], [6.008, 8.545, 11.881], [1.985, 2.913, 11.866], [5.997, 2.815, 12.043], [7.992, 4.336, 12.292], [3.992, 4.335, 12.313], [2.014, 1.315, 13.7], [6.016, 1.08, 13.76], [6.018, 7.779, 14.256], [2.014, 7.798, 14.267], [2.041, 3.673, 14.336], [-0.008, 10.062, 15.039], [4.044, 10.056, 15.046], [0.007, 5.782, 15.438], [4.024, 5.785, 15.444], [7.967, 2.125, 15.832], [4.075, 2.12, 15.836], [2.018, 4.021, 16.505], [2.018, 11.414, 16.685], [6.017, 4.03, 16.683], [6.022, 11.409, 16.735], [2.019, 6.136, 17.58], [6.022, 6.16, 17.644], [2.018, 2.084, 17.983], [2.018, 9.42, 17.858], [6.021, 9.417, 17.88], [6.021, 2.062, 18.057], [4.012, 0.099, 18.914], [0.023, 0.098, 18.915], [4.019, 3.963, 19.004], [0.019, 3.964, 19.004], [4.013, 7.762, 19.074], [0.024, 7.761, 19.074], [6.021, 5.824, 20.033], [2.019, 5.814, 19.989], [6.02, 9.897, 20.316], [2.017, 9.878, 20.302], [6.021, 1.55, 20.44], [2.018, 1.598, 20.402], [6.023, 7.774, 21.28], [2.019, 7.755, 21.275], [6.022, 3.814, 21.203], [2.019, 3.83, 21.21], [4.017, 5.799, 22.412], [0.02, 5.796, 22.416], [4.015, 9.629, 22.514], [0.021, 9.626, 22.519], [4.016, 2.056, 22.527], [0.022, 2.059, 22.53], [6.015, 11.526, 23.606], [2.022, 11.524, 23.616]]}, "structure_relaxed_in_r2scan": {"lattice_angstrom": [[8.005, 0.0, 0.0], [0.0, 11.32, 0.0], [2.014, -4.277, 39.768]], "species": ["Si", "Si", "Si", "Si", "Si", "Si", "Si", "Si", "Si", "Si", "Er", "Er", "Er", "Er", "Er", "Er", "Te", "Te", "Te", "Te", "Be", "Te", "Te", "Te", "Be", "Be", "Te", "Be", "Be", "Be", "Be", "Be", "Be", "Te", "Te", "Te", "Te", "Te", "Te", "Te", "Te", "Be", "Be", "Be", "Be", "Te", "Te", "Te", "Te", "Be", "Be", "Be", "Be", "Te", "Te", "Te", "Te", "Be", "Be", "Be", "Be", "Te", "Te", "Te", "Te", "Be", "Be", "Be", "Be", "Te", "Te", "Te", "Te", "Be", "Be", "Be", "Be", "Te", "Te", "Te", "Te", "Be", "Be", "Be", "Be", "Te", "Te", "Te", "Te", "Be", "Be", "Be", "Be", "Te", "Te", "Te", "Te", "Be", "Be", "Be", "Be", "Be", "Be", "Te", "Te", "Be", "Be", "Te", "Te", "Te", "Te", "Be", "Be", "Be", "Be", "Te", "Te", "Te", "Te", "Te", "Te", "Be", "Er", "Er", "Er", "Er", "Er", "Er", "Si", "Si", "Si", "Si", "Si", "Si", "Si", "Si", "Si", "Si", "Er", "Er", "Er", "Er", "Er", "Er", "Si", "Si", "Si", "Si", "Si", "Si", "Si", "Si", "Si", "Si", "Er", "Er", "Er", "Er", "Er", "Er", "Si", "Si"], "cartesian_positions_angstrom": [[8.011, 8.153, -16.309], [3.998, 8.156, -16.285], [8.014, 0.678, -16.286], [3.998, 0.674, -16.275], [8.006, 2.516, -14.868], [4.01, 2.525, -14.864], [0.018, 6.344, -14.837], [3.992, 6.345, -14.818], [3.997, 10.058, -15.062], [0.014, 10.055, -15.083], [6.007, 4.455, -14.094], [2.005, 4.393, -14.072], [6.007, 0.52, -14.029], [2.005, 0.542, -13.98], [6.006, 8.344, -13.858], [2.006, 8.35, -13.832], [8.0, 10.235, -12.108], [4.014, 10.236, -12.1], [4.002, 4.205, -11.808], [0.006, 4.207, -11.809], [6.006, 3.106, -11.325], [2.003, 7.161, -10.224], [6.006, 7.201, -10.182], [2.003, 1.426, -10.053], [7.985, 5.823, -9.93], [4.027, 5.821, -9.93], [6.006, 1.315, -9.862], [3.916, 11.318, -9.87], [0.091, 11.316, -9.873], [2.002, 8.439, -8.081], [6.005, 8.458, -8.069], [2.002, 2.824, -8.041], [6.005, 2.902, -7.939], [0.012, 4.285, -7.998], [3.993, 4.284, -7.998], [3.997, 9.854, -7.971], [0.008, 9.854, -7.972], [6.004, 7.075, -6.004], [6.004, 1.415, -6.004], [2.001, 7.075, -6.004], [2.001, 1.415, -6.004], [0.0, 0.0, -6.004], [0.0, 5.66, -6.004], [4.002, 0.0, -6.004], [4.002, 5.66, -6.004], [0.0, 9.905, -4.002], [0.0, 4.245, -4.002], [4.002, 9.905, -4.002], [4.002, 4.245, -4.002], [2.001, 2.83, -4.002], [2.001, 8.49, -4.002], [6.004, 2.83, -4.002], [6.004, 8.49, -4.002], [2.001, 1.415, -2.001], [2.001, 7.075, -2.001], [6.004, 1.415, -2.001], [6.004, 7.075, -2.001], [4.002, 5.66, -2.001], [4.002, 0.0, -2.001], [0.0, 5.66, -2.001], [0.0, 0.0, -2.001], [4.002, 4.245, 0.0], [4.002, 9.905, 0.0], [0.0, 4.245, 0.0], [0.0, 9.905, 0.0], [6.004, 8.49, 0.0], [6.004, 2.83, 0.0], [2.001, 8.49, 0.0], [2.001, 2.83, 0.0], [6.004, 7.075, 2.001], [6.004, 1.415, 2.001], [2.001, 7.075, 2.001], [2.001, 1.415, 2.001], [0.0, 0.0, 2.001], [0.0, 5.66, 2.001], [4.002, 0.0, 2.001], [4.002, 5.66, 2.001], [0.0, 9.905, 4.002], [0.0, 4.245, 4.002], [4.002, 9.905, 4.002], [4.002, 4.245, 4.002], [2.001, 2.83, 4.002], [2.001, 8.49, 4.002], [6.004, 2.83, 4.002], [6.004, 8.49, 4.002], [2.001, 1.415, 6.004], [2.001, 7.075, 6.004], [6.004, 1.415, 6.004], [6.004, 7.075, 6.004], [4.002, 5.66, 6.004], [4.002, 0.0, 6.004], [0.0, 5.66, 6.004], [0.0, 0.0, 6.004], [4.004, 9.909, 8.019], [8.004, 9.909, 8.019], [8.003, 4.262, 8.036], [4.006, 4.262, 8.036], [2.002, 2.866, 7.953], [6.005, 2.853, 7.978], [2.002, 8.475, 8.025], [6.004, 8.475, 8.022], [4.008, 11.387, 9.986], [8.005, 11.388, 9.985], [2.004, 1.487, 9.933], [6.006, 1.49, 9.987], [0.001, 5.637, 10.089], [4.004, 5.64, 10.086], [2.003, 7.012, 10.043], [6.006, 7.025, 10.041], [0.027, 9.905, 11.913], [3.989, 9.905, 11.915], [2.008, 8.535, 11.913], [6.01, 8.561, 11.911], [2.001, 2.943, 11.86], [6.007, 2.799, 12.053], [7.992, 4.34, 12.291], [4.021, 4.341, 12.293], [2.012, 1.35, 13.696], [6.014, 1.079, 13.803], [6.017, 7.748, 14.276], [2.014, 7.835, 14.348], [2.028, 3.766, 14.241], [-0.047, 10.052, 15.075], [4.079, 10.048, 15.08], [0.038, 5.788, 15.52], [3.993, 5.79, 15.524], [7.988, 2.083, 15.856], [4.048, 2.082, 15.857], [2.015, 3.945, 16.432], [2.016, 11.407, 16.705], [6.017, 3.995, 16.606], [6.02, 11.411, 16.753], [2.017, 6.014, 17.618], [6.02, 6.145, 17.595], [2.016, 2.072, 18.029], [2.016, 9.44, 17.922], [6.02, 9.369, 17.821], [6.02, 2.079, 18.015], [4.022, 0.084, 18.91], [0.012, 0.084, 18.911], [4.027, 3.919, 18.967], [0.006, 3.922, 18.967], [4.006, 7.73, 19.025], [0.028, 7.73, 19.027], [6.018, 5.797, 19.948], [2.016, 5.773, 19.986], [6.019, 9.853, 20.231], [2.017, 9.951, 20.313], [6.019, 1.57, 20.378], [2.016, 1.421, 20.456], [6.021, 7.743, 21.173], [2.018, 7.769, 21.159], [6.018, 3.809, 21.14], [2.019, 3.742, 21.113], [4.013, 5.771, 22.306], [0.02, 5.77, 22.311], [4.026, 9.56, 22.438], [0.009, 9.559, 22.443], [4.022, 2.059, 22.466], [0.012, 2.066, 22.469], [6.019, 11.479, 23.44], [2.018, 11.47, 23.437]]}}], "notes_on_the_results": {"notes": ["in cell 1 the two interfaces together are rich in the semiconductor's anions, as the search could choose among a face's endings and add atoms; a real contact with fewer to draw on could have another barrier", "a negative interface energy may mean that the two crystals gain by reacting, or may come from where a free chemical potential was put in its range. The barrier is that of the arrangements found, and another search could give a different one", "the search could add or remove atoms at the chemical potentials given, as if from a reservoir, and the interface energy includes what that gained; had the two crystals been their only source, with pure elements left over, the same cells would give 0.62 J/m², or less if those elements reacted in turn"]}, "run_times": ["structure search with the learned potential PET-MAD (162 atoms): 1,002 s on 16 vCPUs (AMD EPYC).", "r²SCAN relaxation in our DFT code (162 atoms): 214 s on 16 vCPUs (AMD EPYC).", "r²SCAN single point in our DFT code (162 atoms): 647 s on 16 vCPUs (AMD EPYC)."]}